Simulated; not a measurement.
{"formula": "C16H8O8Th", "space_group": "C2/c", "property": "spin–orbit splittings at the band edges", "method": {"name": "r²SCAN with spin–orbit coupling", "program": "dft", "known_error": "In our tests on 11 semiconductors with no atom heavier than tellurium, r²SCAN's split-off energies were typically 5% under the measured ones (in Carrier and Wei, arXiv:cond-mat/0403409), while its gaps are usually too narrow, and its spin splittings have had only one test against measurement (Sakano et al., arXiv:1205.3005)."}, "notes": ["The bands, and so the gap, were made self-consistent with spin–orbit coupling, with no atom moved.", "The crystal has an inversion, which with time reversal keeps every level twofold, so no band's spins are split.", "Coordinates of k are in the reciprocal axes of the conventional cell.", "The remaining notes are on the crystal's structure and ground state.", "The gap in r²SCAN+rVV10 is typically 20 to 30% too narrow, by our tests."], "structure": {"cell": {"a": 11.655, "b": 17.941, "c": 9.182, "beta": 115.55}, "sites": [["Th", "4e", 0, 0.0203, 0.25], ["H", "8f", 0.0914, 0.4298, 0.0516], ["H", "8f", 0.1442, 0.4273, 0.5424], ["H", "8f", 0.1272, 0.1651, 0.7731], ["H", "8f", 0.2489, 0.2295, 0.2663], ["C", "8f", 0.0505, 0.4285, 0.1373], ["C", "8f", 0.0801, 0.4272, 0.4149], ["C", "8f", 0.1107, 0.1279, 0.0479], ["C", "8f", 0.1308, 0.431, 0.3021], ["C", "8f", 0.1816, 0.1914, 0.0221], ["C", "8f", 0.1813, 0.2025, 0.8714], ["C", "8f", 0.2306, 0.0551, 0.6404], ["C", "8f", 0.2502, 0.2391, 0.1507], ["O", "8f", 0.0645, 0.079, 0.938], ["O", "8f", 0.1001, 0.1245, 0.1782], ["O", "8f", 0.1587, 0.0689, 0.4942], ["O", "8f", 0.1928, 0.028, 0.739]], "relaxed_in": "r²SCAN+rVV10", "starting_structure": "a measured one from the Crystallography Open Database"}, "values": {"r²SCAN_gap_without_the_coupling_eV": 3.16, "r²SCAN_gap_with_the_coupling_eV": 3.16, "valence_top_at": "zone-boundary point k = (0, 1, 0)", "conduction_bottom_at": "zone-boundary point k = (0, 1, 0)", "valence_spin_splitting_meV": 0, "valence_spin_splitting_coefficient_α_eV_Å": 0, "conduction_spin_splitting_meV": 0, "conduction_spin_splitting_coefficient_α_eV_Å": 0}, "ground_state": {"method": "r²SCAN+rVV10", "program": "dft", "energy_above_hull_meV_per_atom": 185, "magnetic_order": "none"}, "notes_on_the_results": {"notes": ["Without the coupling, neither edge is a threefold level that lies clear of the other bands, so no split-off energy is given."]}, "run_times": {"this_property": ["r²SCAN single point, 2 runs (66 atoms): 12 s (18 k-points) and 26 s (63 k-points) on 16 vCPUs (AMD EPYC).", "r²SCAN single point with band energies, 2 runs (66 atoms, 18 k-points): 13 s (bands at 5 k-points) and 31 s (bands at 45 k-points) on 16 vCPUs (AMD EPYC).", "r²SCAN+SOC single point with band energies (66 atoms, 18 k-points, with a search for the band edges over many further k-points): 41 s on 16 vCPUs (AMD EPYC).", "Together these used 33 vCPU-minutes."]}}